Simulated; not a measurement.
{"about": "The threshold displacement energy is the least kinetic energy that one atom of a crystal has to be given for a defect to be left behind. It decides which ions and electrons damage the crystal in plasma etching, ion implantation and electron microscopy, and it depends strongly on the direction of the kick.", "case": "W, bonded to 6 S, in WS2 (2H structure), kicked in one direction (about 3° off [1 0 −1 0], 65° from pointing at a bonded neighbour)", "series": ["Displacing W, bonded to 6 S, in WS2 (2H structure), as the kick's direction (indexed in hexagonal axes) changes", "Displacing an atom A, bonded to 6 X, in crystals AX2 of the 2H structure, with the kick's direction fixed (about 3° off [1 0 −1 0], 65° from pointing at a bonded neighbour), as the crystal changes"], "method": "Born–Oppenheimer molecular dynamics in r²SCAN, in VASP (plane waves to 300 eV, the PAW files W_sv, S, the Γ point alone, no spin, and Gaussian smearing of 0.1 eV), in a cell of 150 atoms at the lattice constants of r²SCAN+rVV10. One atom of the relaxed crystal is given the kick, and our own velocity Verlet integrator moves the atoms on VASP's forces. Friction on the half of the atoms that lie farthest from the kick stands in for the rest of the crystal. A trajectory ends once every atom is back on a site of its own element, though not necessarily its first one, or once the damage has stopped changing. What is left is then relaxed, and counts as damage if an atom is still out of place and the cell lies over 0.5 eV above the perfect one. The kick is raised in strides of 20%, or more while no atom gets far, and the first stride that leaves damage is halved. Where an atom first went over 1.8 bonds and came back, at under two thirds of the threshold, the kicks 9.5% on either side are tried too. This is the bulk crystal, in which the next layer stops an atom that would leave a monolayer.", "limits": "The nuclei are classical and start at rest, with no thermal or zero-point motion, which would blur the threshold. The electrons stay in their lowest state without spin, so excited states and doping play no part. The cell as a whole is neutral, though a vacancy and an interstitial in it can take opposite charges. Damage counts as lasting if it's still there at the end, however small the barrier to its healing, so much of it may not survive at room temperature. A stronger kick doesn't always leave more damage, and a narrow window of damage can be missed between the kicks that were tried, or below them.", "tests_of_the_method": "The cell's size, the friction and the rules for ending a trajectory were tested without DFT, on 180 thresholds in eight classical models of Si, diamond, SiC, GaN, CdTe, quartz and MgO, against longer runs in cells of about 4,000 atoms with no friction, and with the damage relaxed in both. Of the thresholds for any damage, 60% were the same and 86% within 20%, but 8% differed by over a factor of 1.5, and those for a vacancy and an interstitial did about as well. In the same models a search in steps of 9.5% found a lower window of damage in a tenth of the cases, a median 30% lower. The PAW files' errors at short range are from two free atoms' energy in r²SCAN, in VASP at 400 eV, less that with all electrons, in PySCF. Of 24 relaxed vacancy–interstitial pairs that were drawn at random (in Al2O3, AlN, GaAs, Ge, MgO, Si3N4, SiC, SiGe, SiO2), and run for 0.5 ps at about 250 K, 24 lasted. ", "lab_check": "In crystals of this sort these thresholds haven't been checked against measurements. In oxides, the same method's least thresholds for O came out 60% and 72% under two measured ones.", "crystal_in_r²SCAN": {"name": "WS2 (2H structure)", "axes_in_which_directions_are_indexed_Å": {"a": [3.173, 0.0, 0.0], "b": [-1.587, 2.748, 0.0], "c": [0.0, 0.0, 12.453]}, "volume_per_atom_Å³": 18.1, "masses_Da": {"W": 183.84, "S": 32.06}, "shortest_distance_between_the_supercell's_images_Å": 15.0, "the_struck_atom's_bonds_Å": {"S": [2.41, 2.41, 2.41, 2.41, 2.41, 2.41]}, "note": "The cell, and so its axes and volume, are r²SCAN+rVV10's.", "the_struck_atom's_Bader_charge": 1.36, "mean_Bader_charges": {"W": 1.37, "S": -0.68}}, "direction": {"name": "about 3° off [1 0 −1 0], 65° from pointing at a bonded neighbour", "unit_vector": [0.889, 0.457, 0.018], "atoms_near_its_line": [{"element": "S", "ahead_Å": 0.81, "aside_Å": 2.27}, {"element": "S", "ahead_Å": 0.86, "aside_Å": 2.25}, {"element": "S", "ahead_Å": 0.97, "aside_Å": 2.21}, {"element": "S", "ahead_Å": 1.02, "aside_Å": 2.18}, {"element": "W", "ahead_Å": 2.67, "aside_Å": 1.72}, {"element": "W", "ahead_Å": 2.82, "aside_Å": 1.45}, {"element": "S", "ahead_Å": 3.63, "aside_Å": 1.64}, {"element": "S", "ahead_Å": 3.69, "aside_Å": 1.51}]}, "threshold_displacement_energy_in_r²SCAN": {"for_any_lasting_damage": {"eV": 34.2, "between_eV": [32.6, 35.7]}, "for_a_vacancy_and_an_interstitial": "None of the kicks that were tried, up to 106.0 eV, left it.", "about": "Each is the middle of the two kicks that it lies between. The second needs an empty site: one that is left over when as many sites as possible are each given an atom of their own, within 0.8 of their shortest bond, or 0.65 for an atom of another element that has a nearer site. The second is usually sought up to three times the first, or 153 eV. The first also counts switched bonds and swapped atoms, if they cost over 0.5 eV. Either counts damage among any of the crystal's elements, and not only the struck one."}, "kicks_tried_in_r²SCAN": [{"kick_eV": 6.91, "outcome": "no damage: the crystal healed", "farthest_move_of_the_struck_atom_Å": 0.88, "most_kinetic_energy_of_another_atom_eV": 0.4, "fs": 58, "steps": 14, "drift_in_energy_as_percent_of_the_kick": 0.7}, {"kick_eV": 11.9, "outcome": "no damage: the crystal healed", "farthest_move_of_the_struck_atom_Å": 1.28, "most_kinetic_energy_of_another_atom_eV": 1.4, "fs": 159, "steps": 34, "drift_in_energy_as_percent_of_the_kick": 0.5}, {"kick_eV": 17.2, "outcome": "no damage: the crystal healed", "farthest_move_of_the_struck_atom_Å": 1.89, "most_kinetic_energy_of_another_atom_eV": 3.2, "fs": 289, "steps": 62, "drift_in_energy_as_percent_of_the_kick": 0.6}, {"kick_eV": 20.6, "outcome": "no damage: the crystal healed", "farthest_move_of_the_struck_atom_Å": 1.97, "most_kinetic_energy_of_another_atom_eV": 4.4, "fs": 284, "steps": 63, "drift_in_energy_as_percent_of_the_kick": 0.5}, {"kick_eV": 24.8, "outcome": "no damage: the crystal healed", "farthest_move_of_the_struck_atom_Å": 2.09, "most_kinetic_energy_of_another_atom_eV": 5.8, "fs": 287, "steps": 65, "drift_in_energy_as_percent_of_the_kick": 0.4}, {"kick_eV": 29.7, "outcome": "no damage: the crystal healed", "farthest_move_of_the_struck_atom_Å": 2.3, "most_kinetic_energy_of_another_atom_eV": 7.3, "fs": 306, "steps": 71, "drift_in_energy_as_percent_of_the_kick": -0.5}, {"kick_eV": 32.6, "outcome": "no damage: the crystal healed", "farthest_move_of_the_struck_atom_Å": 2.57, "most_kinetic_energy_of_another_atom_eV": 8.0, "fs": 330, "steps": 76, "drift_in_energy_as_percent_of_the_kick": -0.3}, {"kick_eV": 35.7, "outcome": "damage with no empty site (atoms between sites or sharing one: 1 S; atoms on another element's site: 1 W)", "farthest_move_of_the_struck_atom_Å": 3.0, "most_kinetic_energy_of_another_atom_eV": 8.9, "stored_energy_eV": 10.08, "fs": 1358, "steps": 270, "drift_in_energy_as_percent_of_the_kick": -2.0}, {"kick_eV": 42.8, "outcome": "no damage: the crystal healed", "farthest_move_of_the_struck_atom_Å": 3.06, "most_kinetic_energy_of_another_atom_eV": 10.5, "fs": 423, "steps": 104, "drift_in_energy_as_percent_of_the_kick": -0.5}, {"kick_eV": 51.4, "outcome": "no damage: the crystal healed", "farthest_move_of_the_struck_atom_Å": 3.52, "most_kinetic_energy_of_another_atom_eV": 11.5, "fs": 381, "steps": 102, "drift_in_energy_as_percent_of_the_kick": -0.4}, {"kick_eV": 61.6, "outcome": "no damage: the crystal healed", "farthest_move_of_the_struck_atom_Å": 3.84, "most_kinetic_energy_of_another_atom_eV": 12.4, "fs": 439, "steps": 126, "drift_in_energy_as_percent_of_the_kick": -0.5}, {"kick_eV": 74.0, "outcome": "no damage: the crystal healed", "farthest_move_of_the_struck_atom_Å": 4.08, "most_kinetic_energy_of_another_atom_eV": 14.0, "fs": 547, "steps": 180, "drift_in_energy_as_percent_of_the_kick": -0.8}, {"kick_eV": 88.7, "outcome": "no damage: the crystal healed, after 2 W atoms had changed places", "farthest_move_of_the_struck_atom_Å": 5.05, "most_kinetic_energy_of_another_atom_eV": 19.0, "fs": 1029, "steps": 294, "drift_in_energy_as_percent_of_the_kick": -1.1}, {"kick_eV": 106.0, "outcome": "damage with no empty site (atoms between sites or sharing one: 1 S; atoms on another element's site: 1 W)", "farthest_move_of_the_struck_atom_Å": 6.09, "most_kinetic_energy_of_another_atom_eV": 31.2, "stored_energy_eV": 10.08, "fs": 1977, "steps": 538, "drift_in_energy_as_percent_of_the_kick": -1.8}], "course_of_the_weakest_damaging_kick_in_r²SCAN": {"kick_eV": 35.7, "columns": ["fs", "the struck atom's distance from its site, Å", "its kinetic energy, eV", "the cell's potential energy, eV"], "rows": [[8.59, 0.52, 32.64, 3.01], [12.48, 0.74, 30.0, 5.43], [18.64, 1.07, 25.92, 8.89], [27.71, 1.52, 18.63, 14.52], [43.44, 2.04, 5.12, 17.39], [62.55, 2.31, 0.63, 16.99], [96.46, 2.49, 0.32, 27.68], [144.02, 2.82, 0.24, 27.98], [213.03, 3.0, 0.65, 22.24], [317.05, 2.83, 1.82, 21.79], [470.63, 2.78, 0.9, 20.57], [707.81, 2.37, 0.36, 21.68], [1055.81, 2.4, 0.4, 17.42]], "highest_potential_energy": {"eV": 28.25, "as_percent_of_the_kick": 79, "fs": 165.3, "the_struck_atom's_distance_from_its_site_Å": 2.91}, "most_kinetic_energy_of_another_atom": {"element": "W", "eV": 8.86, "fs": 51.2}, "closest_approaches_Å": {"S–S": 1.98, "S–W": 2.01, "W–W": 1.97}, "error_of_the_PAW_files_for_two_free_atoms_that_close_as_percent_of_the_kick": {"S–S": -0.2, "S–W": 0.0, "W–W": 0.7}}, "what_it_leaves_in_r²SCAN": {"kick_eV": 35.7, "the_struck_atom_ends": "on another site of its own element, 3.4 Å from its start", "empty_sites": [], "atoms_out_of_place": 2, "those_atoms": [{"atom": "another W (number 6)", "moved_Å": 2.24, "nearest_site": "S", "from_that_site_Å": 0.96, "neighbours_Å": [["S", 2.21], ["S", 2.46], ["W", 2.5], ["S", 2.55], ["W", 2.58], ["S", 2.88], ["S", 3.07], ["W", 3.38]]}, {"atom": "another S (number 4)", "moved_Å": 1.26, "nearest_site": "W", "from_that_site_Å": 1.25, "neighbours_Å": [["W", 2.21], ["S", 2.32], ["W", 2.69], ["W", 3.14]]}], "atoms_that_took_a_like_atom's_site": 1, "stored_energy_eV": 10.08, "stored_as_percent_of_the_kick": 28}, "energies_by_method": {"about": "Single points in VASP, without spin, on the r²SCAN structures from the kick of 35.7 eV, each less the perfect cell's energy in the same method. They show how far the methods agree on the energies behind the threshold, and aren't thresholds themselves.", "potential_energy_of_its_highest_frame": {"r²SCAN": {"eV": 28.25}, "PBEsol": {"eV": 26.72, "percent_over_r²SCAN": -5.4}, "RPBE": {"eV": 27.23, "percent_over_r²SCAN": -3.6}, "HSE06": {"eV": 29.68, "percent_over_r²SCAN": 5.1}, "with_other_settings": {"r²SCAN on four k-points": {"eV": 28.27, "percent_over_r²SCAN": 0.0}}, "the_methods_agree_on_its_sign": true}, "energy_stored_in_the_relaxed_damage": {"r²SCAN": {"eV": 10.08}, "PBEsol": {"eV": 9.68, "percent_over_r²SCAN": -4.0}, "RPBE": {"eV": 9.8, "percent_over_r²SCAN": -2.8}, "HSE06": {"eV": 10.76, "percent_over_r²SCAN": 6.8}, "with_other_settings": {"r²SCAN on four k-points": {"eV": 10.16, "percent_over_r²SCAN": 0.8}}, "the_methods_agree_on_its_sign": true}, "spin": "In r²SCAN, a start from parallel moments on the atoms around the damage finds no lower state with spin."}, "projectiles_from_r²SCAN's_threshold_for_any_damage": {"about": "The least energy with which each could hand a free atom of this element 34.2 eV, in one head-on collision. These aren't a real ion's thresholds: it loses energy on its way in and pushes on several atoms at once, but in a compound can hand on more by way of another element's atom.", "ions_eV": {"H": 1580.0, "He": 410.0, "B": 163.0, "F": 101.0, "Ar": 58.3, "As": 41.6, "Xe": 35.2}, "electron_keV": 1270.0}, "doubts": ["Some of these results are doubtful; see the notes after them."], "structures": {"about": "Lengths are in Å, positions are Cartesian, and atoms are counted from 0.", "primitive_cell": {"symbols": ["W", "W", "S", "S", "S", "S"], "cell": [[3.1731, 0.0, 0.0], [-1.5865, 2.748, 0.0], [0.0, 0.0, 12.4532]], "positions": [[0.0, 1.832, 3.1133], [1.5865, 0.916, 9.3399], [0.0, 1.832, 7.7764], [1.5865, 0.916, 4.6768], [1.5865, 0.916, 1.5498], [0.0, 1.832, 10.9034]]}, "struck_atom_of_the_primitive_cell": 0, "supercell_in_primitive_vectors": [[3, 2, -1], [2, 3, 1], [5, 0, 0]], "struck_atom_of_the_supercell": {"number": 0, "starts_at": [0.0, 1.832, 3.114]}, "supercell_after_the_kick_of_35.7_eV": {"symbols": ["W", "W", "S", "S", "S", "S", "W", "W", "S", "S", "S", "S", "W", "W", "S", "S", "S", "S", "W", "W", "S", "S", "S", "S", "W", "W", "S", "S", "S", "S", "W", "W", "S", "S", "S", "S", "W", "W", "S", "S", "S", "S", "W", "W", "S", "S", "S", "S", "W", "W", "S", "S", "S", "S", "W", "W", "S", "S", "S", "S", "W", "W", "S", "S", "S", "S", "W", "W", "S", "S", "S", "S", "W", "W", "S", "S", "S", "S", "W", "W", "S", "S", "S", "S", "W", "W", "S", "S", "S", "S", "W", "W", "S", "S", "S", "S", "W", "W", "S", "S", "S", "S", "W", "W", "S", "S", "S", "S", "W", "W", "S", "S", "S", "S", "W", "W", "S", "S", "S", "S", "W", "W", "S", "S", "S", "S", "W", "W", "S", "S", "S", "S", "W", "W", "S", "S", "S", "S", "W", "W", "S", "S", "S", "S", "W", "W", "S", "S", "S", "S"], "cell": [[6.3462, 5.4959, -12.4532], [1.5865, 8.2439, 12.4532], [15.8654, 0.0, 0.0]], "positions": [[3.35, 1.77, 3.38], [1.58, 0.91, 9.34], [-0.01, 1.82, 7.78], [1.81, 0.86, 4.84], [0.52, 1.31, 2.11], [0.0, 1.83, 10.9], [2.49, 0.71, 1.29], [4.76, 0.92, 9.34], [3.17, 1.83, 7.78], [4.98, 0.85, 4.77], [4.93, 0.92, 1.53], [3.17, 1.83, 10.9], [1.51, 4.68, 3.12], [3.17, 3.66, 9.34], [1.58, 4.58, 7.78], [3.1, 3.74, 4.72], [3.06, 3.51, 1.66], [1.57, 4.58, 10.9], [6.43, 1.88, 3.14], [7.93, 0.92, 9.34], [6.35, 1.83, 7.78], [8.02, 0.94, 4.68], [7.99, 0.95, 1.55], [6.34, 1.83, 10.9], [4.74, 4.56, 3.14], [6.34, 3.66, 9.34], [4.75, 4.58, 7.79], [6.37, 3.71, 4.7], [6.35, 3.7, 1.57], [4.75, 4.57, 10.9], [3.18, 7.36, 3.11], [4.75, 6.41, 9.35], [3.17, 7.32, 7.78], [4.76, 6.42, 4.67], [4.76, 6.39, 1.57], [3.16, 7.33, 10.91], [9.57, 1.86, 3.1], [11.11, 0.91, 9.35], [9.53, 1.83, 7.78], [11.16, 0.95, 4.65], [11.12, 0.93, 1.53], [9.52, 1.83, 10.9], [7.95, 4.61, 3.12], [9.52, 3.66, 9.34], [7.93, 4.58, 7.78], [9.56, 3.7, 4.66], [9.53, 3.7, 1.55], [7.93, 4.57, 10.9], [6.35, 7.34, 3.11], [7.93, 6.41, 9.35], [6.34, 7.33, 7.79], [7.95, 6.45, 4.67], [7.94, 6.44, 1.55], [6.35, 7.31, 10.91], [4.76, 10.09, 3.11], [6.34, 9.15, 9.37], [4.76, 10.07, 7.81], [6.35, 9.18, 4.68], [6.36, 9.18, 1.56], [4.72, 10.03, 10.94], [12.72, 1.86, 3.06], [14.28, 0.91, 9.35], [12.7, 1.82, 7.78], [14.33, 0.93, 4.56], [14.21, 0.88, 1.44], [12.69, 1.83, 10.91], [11.13, 4.61, 3.09], [12.69, 3.66, 9.34], [11.1, 4.58, 7.78], [12.74, 3.69, 4.63], [12.7, 3.7, 1.52], [11.11, 4.58, 10.9], [9.53, 7.37, 3.1], [11.1, 6.41, 9.34], [9.51, 7.33, 7.78], [11.12, 6.45, 4.65], [11.11, 6.45, 1.53], [9.52, 7.32, 10.9], [7.94, 10.11, 3.13], [9.52, 9.16, 9.35], [7.92, 10.07, 7.8], [9.55, 9.21, 4.66], [9.51, 9.2, 1.54], [7.94, 10.07, 10.92], [6.28, 12.85, 3.12], [7.93, 11.9, 9.36], [6.33, 12.81, 7.8], [7.9, 11.98, 4.68], [7.95, 11.95, 1.6], [6.34, 12.82, 10.92], [14.28, 4.64, 3.06], [15.86, 3.66, 9.34], [14.28, 4.57, 7.77], [15.88, 3.66, 4.54], [15.86, 3.85, 1.47], [14.27, 4.58, 10.9], [12.7, 7.38, 3.08], [14.27, 6.41, 9.33], [12.69, 7.33, 7.77], [14.28, 6.46, 4.64], [14.28, 6.49, 1.52], [12.69, 7.33, 10.89], [11.11, 10.13, 3.08], [12.69, 9.16, 9.33], [11.1, 10.07, 7.78], [12.69, 9.2, 4.64], [12.69, 9.21, 1.52], [11.11, 10.07, 10.9], [9.61, 12.87, 3.16], [11.1, 11.91, 9.34], [9.51, 12.82, 7.79], [11.17, 11.91, 4.68], [11.17, 12.01, 1.45], [9.52, 12.82, 10.91], [15.87, 7.39, 3.09], [17.44, 6.41, 9.34], [15.86, 7.32, 7.77], [17.44, 6.5, 4.68], [17.47, 6.48, 1.54], [15.85, 7.32, 10.89], [14.29, 10.11, 3.09], [15.86, 9.16, 9.33], [14.27, 10.07, 7.77], [15.87, 9.2, 4.66], [15.88, 9.2, 1.53], [14.27, 10.08, 10.89], [12.77, 12.83, 3.11], [14.28, 11.91, 9.34], [12.69, 12.82, 7.78], [14.33, 11.91, 4.67], [14.33, 11.93, 1.53], [12.69, 12.82, 10.9], [17.46, 10.11, 3.1], [19.02, 9.15, 9.34], [17.45, 10.08, 7.78], [19.04, 9.19, 4.67], [19.05, 9.18, 1.55], [17.44, 10.07, 10.9], [15.9, 12.85, 3.1], [17.45, 11.91, 9.34], [15.87, 12.82, 7.78], [17.47, 11.93, 4.67], [17.47, 11.93, 1.54], [15.86, 12.82, 10.9], [19.05, 12.84, 3.1], [20.62, 11.9, 9.38], [19.05, 12.81, 7.79], [20.6, 11.91, 4.67], [20.61, 11.9, 1.54], [19.03, 12.83, 10.92]]}}, "notes_on_the_results": {"doubts": ["At 35.7 eV a site of W is filled only by an atom of S that is 0.52 bonds from it, and could also be called empty, so the threshold for a vacancy may rest on our rule for an empty site.", "At 106.0 eV a site of W is filled only by an atom of S that is 0.52 bonds from it, and could also be called empty, so the threshold for a vacancy may rest on our rule for an empty site.", "The damage at 35.7 eV lies in a narrow window, since the next stronger kick that was tried, 42.8 eV, left none."]}, "run_times": ["r²SCAN+rVV10 relaxation of the crystal's own cell in VASP (6 atoms): 355 s on 16 vCPUs (AMD EPYC).", "r²SCAN relaxation in VASP (150 atoms): 372 s on 32 vCPUs (AMD EPYC).", "a leg of a r²SCAN trajectory in VASP, 21 runs (150 atoms): 593 to 7,456 s each on 32 vCPUs (AMD EPYC, Intel Xeon).", "r²SCAN relaxation after a trajectory, in VASP, 2 runs (150 atoms): 667 to 862 s each on 32 vCPUs (AMD EPYC, Intel Xeon).", "single points in VASP (r²SCAN, PBEsol, RPBE), 3 runs (150 atoms): 198 to 345 s each on 32 vCPUs (AMD EPYC).", "single point in VASP (r²SCAN), 4 runs (150 atoms): 240 to 965 s each on 32 vCPUs (AMD EPYC, Intel Xeon).", "single points in VASP (r²SCAN, HSE06), 3 runs (150 atoms): 2,879 to 3,741 s each on 32 vCPUs (AMD EPYC).", "r²SCAN single point in VASP, with Bader's charges by critic2 (150 atoms): 208 s on 32 vCPUs (Intel Xeon)."]}